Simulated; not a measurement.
{"formula": "CaLaPt4In2", "space_group": "P-6m2", "property": "optical response and colour of a metal", "method": {"name": "r²SCAN", "program": "dft", "known_error": "In our tests on 21 metals, its reflectance near 633 nm missed the measured one by 4 percentage points in the median, but by 19 to 28 in copper, TiN and AuAl₂, and in an earlier test by 38 in VN."}, "notes": ["The spectrum is that of independent particles, without local fields or spin–orbit coupling. The free electrons' damping isn't calculated, but taken as 0.1 eV. The transitions between bands are smeared by 0.1 eV, and their lifetimes, which would smooth peaks and dips, are left out.", "A reflectance is a flat surface's at normal incidence, and the colour is that of its mirror reflection in daylight. They and ε are means over polarisations. The film is free-standing and has that mean ε, and the sunlight is AM1.5G. The sphere is far smaller than the wavelength, and a value for a range is a mean over photon energy.", "r²SCAN misplaces the f levels of La, so the transitions from or to them are unreliable.", "The lowest plasmon is taken as the first energy at which ε₁ rises through zero with an ε₂ under 2, or under 5 if that zero is sharp. The strongest peak of energy loss can lie far higher. Over 8 eV ε₁ often grazes zero, so the plasmon can be many eV wide, and another zero could have counted. Its energy hasn't been tested against measurement."], "structure": {"cell": {"a": 4.601, "c": 9.241}, "sites": [["Ca", "1a", 0, 0, 0], ["La", "1d", "1/3", "2/3", 0.5], ["Pt", "2g", 0, 0, 0.3301], ["Pt", "2h", "1/3", "2/3", 0.1621], ["In", "2i", "2/3", "1/3", 0.2364]], "relaxed_in": "r²SCAN", "starting_structure": "a calculated one from the Open Quantum Materials Database"}, "values": {"unscreened_plasma_energy_of_free_electrons_eV": 4.69, "least_unscreened_plasma_energy_over_polarisations_eV": 4.18, "polarisation_of_plasmon_and_onset": "across c", "lowest_plasmon_eV": 11.61, "interband_onset_eV": null, "reflectance_percent": {"450 nm": 47, "550 nm": 49, "633 nm": 55, "650 nm": 57}, "permittivity_at_633_nm": {"ε1": -4.5, "ε2": 11}, "interband_ε2": {"0.5 eV": 80, "0.75 eV": 53, "1 eV": 38, "1.25 eV": 27, "1.5 eV": 18, "2 eV": 11, "3 eV": 9.5, "5 eV": 6.7}, "plasmonic_quality_−ε1/ε2_at_633_nm": 0.41, "colour_CIELAB": {"L*": 76, "a*": 2, "b*": 2, "C*": 3}, "sunlight_absorbed_by_an_opaque_piece_percent": 37, "daylight_through_a_10_nm_film_percent": 36, "width_of_hyperbolic_range_eV": 0.0, "absorption_of_a_small_sphere_in_water_um2_per_um3": {"400 to 700 nm": 23, "700 to 1350 nm": 5.2}, "mean_interband_ε2_from_800_to_2500_nm": 40}, "ground_state": {"method": "r²SCAN", "program": "dft", "energy_above_hull_meV_per_atom": 49, "magnetic_order": "none"}, "notes_on_the_results": {"notes": ["The free electrons' plasma energy is 4.69 eV (4.9 across c and 4.2 along c). The plasmon is given for light polarised across c, where the crystal conducts best. That polarisation's ε₁ first rises through zero at 3.91 eV, but with an ε₂ of 7.4 that is too damped to count as a plasmon. The lowest zero that is sharp, or has little loss, is the plasmon at 11.61 eV.", "For light polarised across c, the ε₂ of the transitions between bands is already over 1 at 0.3 eV, the lowest energy that is looked at, so no onset is given. A clear window, in which it stays under 1 just above the plasmon, is looked for only where the plasmon lies under 5 eV.", "At 633 nm, by axis, ε is −6.1 + 10i across c and −1.1 + 12i along c. Depending on the polarisation, it reflects 58% across c and 47% along c, a contrast of 11 points.", "The absorption of a small sphere of it in water has no strong, clear peak between 0.5 and 5 eV, but rises to 61 μm² per μm³ by 5 eV. The sphere's plasmon needs ε₁ near −3.5 and a small ε₂.", "From 3.93 eV to 5.67 eV, ε₁ is negative for one polarisation and positive for another, and that is the widest of several such stretches. But to count as hyperbolic it has to be larger in size than ε₂ in both, and no such range is 0.05 eV wide. Within that stretch it comes nearest at 4.12 eV, where ε is −0.90 + 7.5i across c and 1.2 + 5.5i along c."]}, "run_times": {"this_property": ["r²SCAN single point with independent-particle optics (8 atoms, 500 k-points, 147 bands, k·p interpolation between the k-points): 95 s on 4 vCPUs (AMD EPYC)."]}}